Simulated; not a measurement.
{"formula": "YIn2Sn", "space_group": "I-4m2", "property": "Mössbauer parameters", "of": {"nucleus": "119Sn"}, "method": {"name": "r²SCAN", "program": "dft", "known_error": "In our tests its isomer shifts missed 27 measured ones by 0.12 mm/s on average, and its splittings were typically a quarter off, and too large for tin(II)."}, "notes": ["The parameters are for atoms at rest. Velocities are for the γ ray of 23.87 keV. The splitting has the sign of eQVzz, for the excited level's tabulated quadrupole moment Q of −132 mb (Stone, IAEA, INDC(NDS)-0833, 2021).", "The isomer shift is against CaSnO₃ or SnO₂, from the density at the nucleus by a straight line that is fitted to the measured shifts of 27 sites. How well it ranks similar crystals hasn't been tested.", "Spin–orbit coupling is left out, which can move the gradients at and beside In and Sn. In our tests it moved some heavy elements' by next to nothing, and Bi's in Bi₂Se₃ by over half.", "The remaining notes are on the crystal's structure and ground state.", "r²SCAN puts grey tin, the reference for Sn, about 0.1 eV per atom too far below white tin, the metal (against the real difference in Mehl et al., arXiv:2010.07168). So a metal's formation energy can be about 0.1 eV too high for each Sn atom, as our fit to measured intermetallics also finds, with a wide scatter. That changes its energy above the hull only where elemental Sn is a competing phase."], "caution": "The crystal's structure or ground state is in some doubt; see the notes after the results.", "values": {"sites": {"Sn": {"isomer_shift_mm_per_s": 2.13, "quadrupole_splitting_mm_per_s": 0.65, "Vzz_1e21_V_per_m2": -7.86, "asymmetry": 0, "Vzz_axis": "along c"}}}, "structure": {"cell": {"a": 4.465, "c": 10.04}, "sites": [["Y", "2a", 0, 0, 0], ["In", "2b", 0, 0, 0.5], ["In", "2c", 0, 0.5, 0.25], ["Sn", "2d", 0, 0.5, 0.75]], "relaxed_in": "r²SCAN", "starting_structure": "a calculated one from the Alexandria database"}, "ground_state": {"method": "r²SCAN", "program": "dft", "energy_above_hull_meV_per_atom": 38, "magnetic_order": "none"}, "notes_on_the_results": {"notes": ["By Löwdin's projections, Sn's valence shell holds 1.35 s and 2.63 p electrons, of which the p orbital along the axis of Vzz holds 0.95 electrons, and the two across it 0.84 each on average. These counts move charge from anions to cations, so they compare only between sites with like neighbours, and to about 0.03 electron. In our tests an imbalance of under 0.2 electron followed the gradient poorly. In a few test crystals an s electron was worth about +3.6 mm/s of shift, and a p electron −0.4.", "The remaining notes are on the crystal's structure and ground state.", "Another structure of this formula, one from Alexandria in space group P4/mmm, lies 25 meV per atom below the crystal."]}, "run_times": {"this_property": ["r²SCAN single point with electric field gradients (4 atoms, 10,800 k-points): 17 s on 16 vCPUs (AMD EPYC).", "r²SCAN single point with electric field gradients (4 atoms, 3,888 k-points): 38 s on 4 vCPUs (Intel Xeon).", "r²SCAN single point (4 atoms, 2,025 k-points): 24 s on 4 vCPUs (Intel Xeon).", "Together these used 8.7 vCPU-minutes."]}}